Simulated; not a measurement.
{"formula": "TaMnPt14", "space_group": "P4/mmm", "property": "orbital make-up of the electronic states", "method": {"name": "r²SCAN, with Löwdin's projections of the states", "program": "our DFT code", "known_error": "In our tests on 61 crystals, our DFT code and VASP agreed within 0.05 eV on a centre and 1 point on a share nine times in ten, but another choice of orbitals often changes a share by 10 to 60% of itself, and typically moves a centre by 0.1 eV, or by 0.3 for an early metal's d and 0.7 for a metal's p."}, "notes": ["Our DFT code projects the states on free atoms' orbitals, made orthogonal by Löwdin's method, and our own script averages over energy, so counts and shares are approximate.", "A shell's centre is the mean energy of the middle 80% of its filled states, over all its element's atoms, and its marks are the means around their 10% and 90% points. Its count includes its share of the bonds, so a formally empty shell has one too.", "Energies are from the Fermi level, and states are counted down to −12 eV, or −17 for Ta 5d. A shell may have gaps between its marks, so its centre is a mean and needn't be a level. Weight in a distant band can pull a mark far out, and the centre too.", "Densities of states are of both spins, and are converged to about 5%, except beside narrow peaks and in dips. Those at the Fermi level are averaged over about 0.1 eV, so beside a steep edge they take in its tail.", "The rest of the states lies in shells that aren't named, such as most elements' outer s, or in no orbital, as between the atoms. Most metals' empty p shells aren't projected on, so their neighbours' counts and shares take in part of that weight.", "These states are calculated without spin–orbit coupling, which would split Pt 5d and Ta 5d.", "The remaining notes are on the crystal's structure and ground state.", "r²SCAN can give a metal moments that are too large, or that the real one lacks, and can choose the wrong order."], "values": {"filled_shells": {"Ta 5d": {"electrons_per_atom": 3.7, "centre_eV": -4.0, "lower_mark_eV": -6.7, "upper_mark_eV": -1.0}, "Mn 3d": {"electrons_per_atom": 5.5, "centre_eV": -2.9, "lower_mark_eV": -5.3, "upper_mark_eV": -1.0}, "Pt 5d": {"electrons_per_atom": 8.9, "centre_eV": -3.47, "lower_mark_eV": -6.1, "upper_mark_eV": -0.8}}, "states_at_the_fermi_level_per_eV_per_atom": 1.06, "mean_states_per_eV_per_atom_in_ranges_from_the_fermi_level": {"−1.5 to 0 eV": 1.13, "−0.3 to 0 eV": 1.21, "0 to 0.3 eV": 0.79, "0 to 1.5 eV": 0.44}, "shares_at_the_fermi_level_percent": {"Pt 5d": 88, "Ta 5d": 3, "Mn 3d": 2, "the rest": 8}, "states_at_the_fermi_level_per_eV_per_atom_of_its_element": {"Ta 5d": 0.44, "Mn 3d": 0.3, "Pt 5d": 1.06}}, "structure": {"cell": {"a": 5.557, "c": 7.924}, "sites": [["Ta", "1a", 0, 0, 0], ["Mn", "1c", 0.5, 0.5, 0], ["Pt", "1b", 0, 0, 0.5], ["Pt", "1d", 0.5, 0.5, 0.5], ["Pt", "2e", 0, 0.5, 0.5], ["Pt", "2f", 0, 0.5, 0], ["Pt", "8r", 0.2495, 0.2495, 0.2434]], "relaxed_in": "r²SCAN", "starting_structure": "a calculated one from the Alexandria database"}, "ground_state": {"method": "r²SCAN", "program": "our DFT code", "energy_above_hull_meV_per_atom": 36, "magnetic_order": "antiferromagnetic"}, "notes_on_the_results": {"notes": ["Within 1.5 eV of the Fermi level the density of states, per eV and atom and averaged over about 0.1 eV, is highest (1.24) at −0.15 eV. Within 1.5 eV of the Fermi level it is lowest (0.23) at +1.15 eV."]}, "run_times": {"this_property": ["Our DFT code, r²SCAN single point with density of states (32 atoms, 5×5×5 k-mesh, 9×9×9 k-mesh for the density of states, spin-polarised): 3.8 min on 16 vCPUs (Intel Xeon)."]}}